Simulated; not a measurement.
{"formula": "Cu(VO)2(PO4)2", "space_group": "P2_1/c", "property": "electric field gradients and quadrupole couplings", "method": {"name": "r²SCAN+U (U = 1 eV on V)", "program": "dft", "known_error": "In our tests on 74 crystals, none a known magnet or with a U, 83 quadrupole couplings lay typically 10% from the measured ones, but small ones can be far off, and in four salts with nearly degenerate d orbitals Fe's Mössbauer splittings were mostly 1.6 to 3 times too large."}, "notes": ["The gradients are for atoms at rest. Vzz is the tensor's principal value of largest size. A coupling is the size of eQVzz/h, for the isotope's tabulated quadrupole moment Q (Stone, IAEA, INDC(NDS)-0833, 2021). A site's number counts its element's sites in the structure's order.", "The gradients are those of the magnetic state, whose order, uneven filling of the orbitals or slight distortion can give a site a gradient or an asymmetry that the structure's symmetry forbids. Where it makes a site's atoms differ, the largest is given. An NQR line leaves out the hyperfine field of that order, which would split it.", "The remaining notes are on the crystal's structure and ground state.", "r²SCAN+U can choose the wrong magnetic order, or give one to a crystal that really has none."], "caution": "Some of these results are doubtful; see the notes after them.", "structure": {"cell": {"a": 6.293, "b": 7.111, "c": 7.645, "beta": 92.23}, "sites": [["Cu", "2a", 0, 0, 0], ["V", "4e", 0.2517, 0.2173, 0.3206], ["P", "4e", 0.2535, 0.6225, 0.1209], ["O", "4e", 0.0584, 0.741, 0.6234], ["O", "4e", 0.2245, 0.1472, 0.1146], ["O", "4e", 0.2339, 0.0083, 0.7789], ["O", "4e", 0.2483, 0.5126, 0.9502], ["O", "4e", 0.4504, 0.7469, 0.1389]], "relaxed_in": "r²SCAN+U (U = 1 eV on V)", "starting_structure": "a guess, made by putting other elements into another crystal's structure, and relaxing or resizing it with learned potentials"}, "values": {"sites": {"Cu": {"Vzz_1e21_V_per_m2": -19.6, "asymmetry": 0.1, "Vzz_axis": "at 89° to its shortest bond (to O)", "isotope": "63Cu", "quadrupole_coupling_size_MHz": 104, "highest_NQR_line_MHz": 52.2}, "V": {"Vzz_1e21_V_per_m2": 9.49, "asymmetry": 0.07, "isotope": "51V", "quadrupole_coupling_size_MHz": 11.9, "highest_NQR_line_MHz": 2.56}, "P": {"Vzz_1e21_V_per_m2": -1.46, "asymmetry": 0.96}, "O1": {"Vzz_1e21_V_per_m2": 9.74, "asymmetry": 0.92, "isotope": "17O", "quadrupole_coupling_size_MHz": 6.03, "highest_NQR_line_MHz": 1.61}, "O2": {"Vzz_1e21_V_per_m2": 3.39, "asymmetry": 0.55, "isotope": "17O", "quadrupole_coupling_size_MHz": 2.1, "highest_NQR_line_MHz": 0.598}, "O3": {"Vzz_1e21_V_per_m2": 9.89, "asymmetry": 0.5, "isotope": "17O", "quadrupole_coupling_size_MHz": 6.12, "highest_NQR_line_MHz": 1.76}, "O4": {"Vzz_1e21_V_per_m2": 10.2, "asymmetry": 0.35, "isotope": "17O", "quadrupole_coupling_size_MHz": 6.33, "highest_NQR_line_MHz": 1.86}, "O5": {"Vzz_1e21_V_per_m2": 9.71, "asymmetry": 0.17, "isotope": "17O", "quadrupole_coupling_size_MHz": 6.01, "highest_NQR_line_MHz": 1.79}}}, "ground_state": {"method": "r²SCAN+U", "program": "dft", "energy_above_hull_meV_per_atom": 0, "magnetic_order": "antiferromagnetic"}, "notes_on_the_results": {"notes": ["Among the atoms of Cu, Vzz lies along 2 different directions.", "By Löwdin's projections, Cu's d orbitals hold 9.24 electrons, and dxy + dx²−y² − (dxz + dyz)/2 − dz² is −0.65, with z along the axis of Vzz. These counts move charge from anions to cations, so they compare only between sites with like neighbours, and to about 0.03 electron. A positive imbalance makes Vzz more positive, but uneven p orbitals, which aren't counted, often outweigh it.", "Where the asymmetry is near 1, Vzz's sign and axis say little.", "The remaining notes are on the crystal's structure and ground state.", "The electrons with a U may settle in several states, and this is the lowest that a search found in this cell.", "The crystal has moments on Cu, which has no U, and in our tests on such compounds the gap in r²SCAN+U was typically a third of HSE06's."]}, "run_times": {"this_property": ["r²SCAN+U single point with electric field gradients (60 atoms, 64 k-points, spin-polarised): 84 s on 16 vCPUs (AMD EPYC).", "r²SCAN+U single point (60 atoms, 64 k-points, spin-polarised): 1.8 min on 16 vCPUs (AMD EPYC).", "Together these used 51 vCPU-minutes."]}}